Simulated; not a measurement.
{"formula": "Na2Cu2UTe4", "space_group": "C2/m", "property": "magnetic ground state among collinear orders", "method": {"name": "r²SCAN+rVV10", "program": "dft", "known_error": "On compounds of Ce, Yb and the actinides in our tests, it told rightly whether a magnet has a net moment or is an antiferromagnet in 29 of 41, and gave moments to 30 of 43 that have no magnetic order. Its competing phases and elements may have used any of our builds. Put on one zero, their energies agreed within 0.13 meV per atom in nine of ten, but about one magnetic run in fifty ended in another state."}, "notes": ["The moments are spins alone, and a site's is that within a sphere whose radius is about 0.4 of its atom's shortest bond.", "A label such as Te1 counts that element's sites, in the structure's order.", "The values with spin–orbit coupling rest on a further run, with no atom moved and the spins started along c. All the others leave it out. A small change in an actinide's spin doesn't show that the coupling matters little.", "A partly filled 5f shell has several states in r²SCAN, and a calculation can end in one that is up to 0.1 eV per atom above the lowest, with another gap and another ranking of the magnetic orders. In our tests, r²SCAN's volumes for metals with moments on uranium ran from 4% too small to 7% too large.", "The moments on uranium are the spins alone, without the orbital moment, which opposes the spin and is usually as large or larger. The real moments on uranium, and their order, may be quite different, and in many such metals they vanish.", "DFT can miss strong correlation in the 5f bands of uranium, so the real states at the Fermi level may be quite different.", "r²SCAN+rVV10 can give a metal moments that are too large, or that the real one lacks, and can choose the wrong order."], "caution": "Some of these results are doubtful; see the notes after them.", "values": {"magnetic_order": "antiferromagnetic", "kind_of_order_is_decided_in_this_method": true, "net_moment_μB_per_formula_unit": 0.0, "site_moments_μB": {"U": [2.25, -2.25], "Te1": [0.03, -0.03], "Te2": [0.05, -0.05]}, "with_spin_orbit": {"sizes_of_spin_moments_μB": {"U": 2.06}}, "without_it_on_the_same_k_points": {"sizes_of_spin_moments_μB": {"U": 2.26}}, "list_of_orders": [{"order": "the ground state's order (spins opposed in none of the U–U pairs at 4.24 Å, all at 7.98 Å and all at 8.07 Å)", "energy_meV_per_magnetic_atom": -10.4}, {"order": "spins opposed in none of the U–U pairs at 4.24 Å, all at 7.98 Å and half at 8.07 Å", "energy_meV_per_magnetic_atom": -9.8}, {"order": "spins opposed in none of the U–U pairs at 4.24 Å, all at 7.98 Å and none at 8.07 Å", "energy_meV_per_magnetic_atom": -8.0}, {"order": "spins opposed in none of the U–U pairs at 4.24 Å, none at 7.98 Å and all at 8.07 Å", "energy_meV_per_magnetic_atom": -0.5}, {"order": "parallel spins", "energy_meV_per_magnetic_atom": 0}, {"order": "spins opposed in all of the U–U pairs at 4.24 Å, half at 7.98 Å and none at 8.07 Å", "energy_meV_per_magnetic_atom": 3.6}]}, "structure": {"cell": {"a": 15.379, "b": 4.245, "c": 8.071, "beta": 113.31}, "sites": [["Na", "4i", 0.13, 0, 0.5604], ["Cu", "4i", 0.31, 0, -0.0018], ["U", "2a", 0, 0, 0], ["Te", "4i", 0.2136, 0, 0.2115], ["Te", "4i", 0.4819, 0, 0.2548]], "relaxed_in": "r²SCAN+rVV10", "starting_structure": "a calculated one from the Alexandria database"}, "ground_state": {"method": "r²SCAN+rVV10", "program": "dft", "energy_above_hull_meV_per_atom": 12}, "notes_on_the_results": {"notes": ["By their coarse meshes of k-points, the list's energies can be several meV off.", "Spins are parallel out to 4.24 Å, and opposed in all of the U–U pairs at 7.98 Å and in all at 8.07 Å.", "This is the lowest state found from eight collinear starts. The list's distances and energies, per U, are from rougher runs with fewer k-points, on the structure relaxed from parallel spins. With the full k-points, and relaxed only where that promised a gain, this state lies 9.1 meV per U below parallel spins. Relaxing this order promised next to no gain, so its structure is the one to which the parallel start relaxed. The list leaves out further states, from +5.8 up."]}}